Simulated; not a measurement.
{"formula": "FeNi9Ga2", "space_group": "P4/mmm", "property": "relaxed structure and formation energy", "method": {"name": "r²SCAN", "program": "dft", "known_error": "On magnetic metals in our tests, it missed measured formation enthalpies by 0.08 eV per atom and volumes by 2% on average. Its competing phases and elements may have used any of our builds. Put on one zero, their energies agreed within 0.13 meV per atom in nine of ten, but about one magnetic run in fifty ended in another state."}, "notes": ["A learned potential took the relaxation's first steps, and DFT finished it. No distortion of lower symmetry was looked for, except any that an order of spins or orbitals brings, so the crystal may be unstable against one.", "The hull is built from a list of measured and predicted phases of these elements, in the same method. Most of those were relaxed by a learned potential and then loosely by DFT, which in a few left the potential's cell as it was.", "In our tests the cohesive energies of 22 transition metals missed by 0.4 eV per atom on average, and a compound carries its elements' errors in proportion.", "The states at the Fermi level are averaged over about 0.1 eV.", "A label such as Ni1 counts that element's sites, in the structure's order.", "The formation energy is relative to ferromagnetic bcc Fe, ferromagnetic fcc Ni and α-Ga.", "Our list of phases has no other structure of this formula, so none was compared.", "The relaxed crystal is itself among the listed phases, one from the Materials Project.", "r²SCAN puts the magnetic metals Cr, Fe and Co too low in energy beside many of their compounds, so one that has been made can seem unstable, most of all where that element is among its competing phases. In our tests, the formation energies of CoSb, Co₂P, Zr₂Co, HfCo₂, FeGe, FeSi and Cr₃Si lay about 0.1 to 0.2 eV per atom above measured ones, but those of Pt's alloys with Cr or Fe (CrPt₃, FePt, FePt₃ and Fe₃Pt) lay about as far below.", "r²SCAN can give a metal moments that are too large, or that the real one lacks, and can choose the wrong order."], "values": {"formation_energy_eV_per_atom": -0.231, "energy_above_hull_meV_per_atom": 0, "cohesive_energy_eV_per_atom": 4.58, "band_gap_eV": 0.0, "states_at_fermi_level_per_eV_per_atom": 0.46, "unenhanced_sommerfeld_coefficient_mJ_per_K2_per_mol_of_atoms": 1.09, "density_g_per_cm3": 9.1, "volume_Å3_per_atom": 11.01, "magnetic_order": "ferromagnetic", "kind_of_order_is_decided_in_this_method": true, "net_moment_μB_per_formula_unit": 7.3, "dimensions_of_bonding": 3, "is_polar": false, "nearest_neighbours_Å": {"Fe–Ni": 2.47, "Ni–Ni": 2.47, "Ni–Ga": 2.5}, "neighbours": {"Fe": "12 Ni (8 at 2.47 and 4 at 2.50 Å) [cuboctahedron]", "Ni1": "8 Ni at 2.47 Å and 4 Fe at 2.50 Å [cuboctahedron]", "Ni2": "4 Ga at 2.50 Å and 8 Ni at 2.50 Å [cuboctahedron]", "Ni3": "4 Ga at 2.50 Å and 8 Ni (4 at 2.50 and 4 at 2.52 Å) [cuboctahedron]", "Ni4": "2 Fe at 2.47 Å, 8 Ni (2 at 2.47, 4 at 2.50 and 2 at 2.52 Å) and 2 Ga at 2.52 Å [cuboctahedron]", "Ga": "12 Ni (8 at 2.50 and 4 at 2.52 Å) [cuboctahedron]"}, "shortest_distances_of_other_pairs_Å": {"Fe–Ga": 3.52, "Ga–Ga": 3.53, "Fe–Fe": 3.53}, "lowest_mixture_of_other_formulas": [{"formula": "FeNi12Ga3", "space_group": "P4/mmm", "share_of_atoms": 0.8, "formation_energy_eV_per_atom": -0.242, "structure_is_from": "Alexandria"}, {"formula": "Fe2Ni9Ga", "space_group": "P4/mmm", "share_of_atoms": 0.2, "formation_energy_eV_per_atom": -0.182, "structure_is_from": "Alexandria"}], "energy_above_that_mixture_meV_per_atom": -1}, "structure": {"cell": {"a": 3.534, "c": 10.573}, "sites": [["Fe", "1a", 0, 0, 0], ["Ni", "1c", 0.5, 0.5, 0], ["Ni", "2e", 0, 0.5, 0.5], ["Ni", "2h", 0.5, 0.5, 0.3327], ["Ni", "4i", 0, 0.5, 0.1633], ["Ga", "2g", 0, 0, 0.3329]], "relaxed_in": "r²SCAN", "before_relaxation": {"source": "a calculated one from the Materials Project", "space_group": "P4/mmm", "cell": {"a": 3.549, "c": 10.617}, "sites": [["Fe", "1a", 0, 0, 0], ["Ni", "1c", 0.5, 0.5, 0], ["Ni", "2e", 0, 0.5, 0.5], ["Ni", "2h", 0.5, 0.5, 0.3302], ["Ni", "4i", 0, 0.5, 0.1592], ["Ga", "2g", 0, 0, 0.3328]]}}, "run_times": {"relaxation_and_ground_state": ["The learned potential PET-OMat, first guess at the structure, which DFT may not use (12 atoms): 10 s on 4 vCPUs (AMD EPYC).", "r²SCAN single point, 13 runs: from 8 s (12 atoms, 100 k-points, spin-polarised) to 1.8 min (24 atoms, 200 k-points, spin-polarised, light settings) on 4 vCPUs, summing to 9.5 min.", "r²SCAN single point, 2 runs (48 atoms, spin-polarised, light settings): 4 s (121 k-points) and 8 s (128 k-points) on one H100 GPU.", "r²SCAN single point (12 atoms, 726 k-points, spin-polarised): 16 s on 16 vCPUs (Intel Xeon).", "r²SCAN relaxation (12 atoms, 288 k-points, spin-polarised, 5 steps): 25 s on 16 vCPUs (Intel Xeon).", "r²SCAN relaxation (24 atoms, 144 k-points, spin-polarised, 4 steps): 3.3 min on 4 vCPUs (Intel Xeon Platinum 8488C).", "r²SCAN single point, with its SCF unconverged (12 atoms, 324 k-points, spin-polarised, light settings): 3.3 min on 4 vCPUs (AMD EPYC).", "r²SCAN single point (12 atoms, 324 k-points, spin-polarised, light settings): 51 s on one H100 GPU.", "r²SCAN single point with band energies (12 atoms, 726 k-points, bands at 164 k-points, spin-polarised): 16 s on 16 vCPUs (AMD EPYC).", "Together these used 80 vCPU-minutes and 63 s of an H100."]}}